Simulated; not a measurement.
{"formula": "V6Ru5Pt", "space_group": "Cmmm", "property": "Bader charges", "method": {"name": "r²SCAN, with Bader's analysis of the density", "program": "our DFT code", "known_error": "In our tests on over 100 crystals, our DFT code's and VASP's mean charges of an element differed by 0.01 e in the median, and by about 0.3 e at most, in perchlorates, where our DFT code's match a calculation with all the electrons."}, "notes": ["Sites are numbered by element in the order of the structure's list, and are given only where an element's atoms differ by 0.05 e or more.", "A Bader charge is not an oxidation state: in a salt it's usually smaller, and in an alloy it also counts how the atoms share the space.", "Our own script averages the atoms' charges, and gives any maximum of the density on a bond between two like atoms of a non-metal or metalloid to those atoms.", "Electrons between the atoms, as in an electride, count as an atom's unless the density has a maximum there.", "The values leave out spin–orbit coupling.", "The remaining notes are on the crystal's structure and ground state.", "r²SCAN can give a metal moments that are too large, or that the real one lacks, and can choose the wrong order."], "values": {"mean_charges_e": {"V": 1.14, "Ru": -1.06, "Pt": -1.52}, "charges_of_unlike_sites_e": {"Ru1": -1.05, "Ru2": -1.13, "Ru3": -1.0}, "mean_basin_volumes_Å3": {"V": 9.4, "Ru": 17.7, "Pt": 19.8}}, "structure": {"cell": {"a": 4.246, "b": 12.745, "c": 6.078}, "sites": [["V", "4k", 0, 0, 0.2425], ["V", "8n", 0, 0.3308, 0.2477], ["Ru", "2b", 0.5, 0, 0], ["Ru", "4i", 0, 0.1678, 0], ["Ru", "4j", 0, 0.1652, 0.5], ["Pt", "2c", 0.5, 0, 0.5]], "relaxed_in": "r²SCAN", "starting_structure": "a calculated one from the Alexandria database"}, "ground_state": {"method": "r²SCAN", "program": "our DFT code", "energy_above_hull_meV_per_atom": 86, "magnetic_order": "ferromagnetic"}, "run_times": {"this_property": ["Our DFT code, r²SCAN single point with Bader charges (12 atoms, 540 k-points, spin-polarised): 49 s on 16 vCPUs (Intel Xeon)."]}}